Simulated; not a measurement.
{"formula": "FeTi3V2(PO4)6", "space_group": "R3", "property": "band gap", "method": {"name": "HSE06, without phonons or spin–orbit coupling", "program": "dft", "known_error": "In our tests on 44 magnetic insulators of 3d metals, HSE06 missed the measured gap, mostly an edge of absorption, by 0.7 eV on average, and was usually too wide."}, "notes": ["The least direct gap is taken within one spin.", "HSE06 can hold up moments and open a false gap in a compound that is really a metal, as many with one d electron or a mixed valence are.", "Coordinates of k are in the reciprocal axes of the conventional cell.", "The remaining notes are on the crystal's structure and ground state.", "r²SCAN+U can choose the wrong magnetic order, or give one to a crystal that really has none."], "caution": "The crystal's structure or ground state is in some doubt; see the notes after the results.", "structure": {"cell": {"a": 8.609, "c": 20.574}, "sites": [["Fe", "3a", 0, 0, -0.0002], ["Ti", "3a", 0, 0, 0.2108], ["Ti", "3a", 0, 0, 0.5025], ["Ti", "3a", 0, 0, 0.715], ["V", "3a", 0, 0, 0.3583], ["V", "3a", 0, 0, 0.8587], ["P", "9b", 0.0372, 0.3701, 0.7716], ["P", "9b", 0.0432, 0.6718, 0.2738], ["O", "9b", -0.0017, 0.8082, 0.6687], ["O", "9b", 0.0043, 0.1904, 0.1651], ["O", "9b", 0.0204, 0.1831, 0.7818], ["O", "9b", 0.0195, 0.838, 0.2807], ["O", "9b", 0.1234, 0.4574, 0.7092], ["O", "9b", 0.1644, 0.6973, 0.2154], ["O", "9b", 0.1627, 0.6941, 0.5954], ["O", "9b", 0.1624, 0.4906, 0.1037]], "relaxed_in": "r²SCAN+U (U = 2.5 eV on Fe, 1.4 eV on Ti and 1 eV on V)", "starting_structure": "a calculated one from the Materials Project"}, "values": {"band_gap_eV": 0.99, "gap_type": "between opposite spins", "valence_top_at": "zone-boundary point k = (0, 0.5, 1)", "conduction_bottom_at": "Γ", "least_direct_gap_eV": 1.1, "least_direct_gap_at": "Γ", "sizes_of_the_largest_moments_within_atomic_spheres_μB": {"Fe": 3.47, "V": 2.31}}, "ground_state": {"method": "r²SCAN+U", "program": "dft", "energy_above_hull_meV_per_atom": 24, "band_gap_eV": 0.53, "magnetic_order": "ferromagnetic", "kind_of_order_is_decided_in_this_method": false}, "notes_on_the_results": {"notes": ["The valence top is in the minority spin, and the conduction bottom in the other.", "The remaining notes are on the crystal's structure and ground state.", "The magnetic order is undecided, since the lowest states are too close to rank with confidence."]}, "run_times": {"this_property": ["HSE06 single point with band energies, 2 runs (36 atoms, 16 k-points, bands at 2 k-points, spin-polarised): 1.7 to 2.0 min each on 16 vCPUs (AMD EPYC).", "PBEsol+U single point, 2 runs (36 atoms, 9 k-points, spin-polarised): 15 to 22 s each on 4 vCPUs (AMD EPYC).", "PBEsol+U search for the lowest filling of the orbitals (36 atoms, 9 k-points, spin-polarised, light settings): 84 s on 4 vCPUs (AMD EPYC).", "Together these used 68 vCPU-minutes."]}}